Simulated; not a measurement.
{"formula": "KAgSn2Br6", "space_group": "P1", "property": "band gap", "method": {"name": "HSE06, without phonons or spin–orbit coupling, but for the values that name the coupling", "program": "dft", "known_error": "In our tests on 80 compounds of Cu or Ag, HSE06 missed the measured gap by 0.35 eV on average, and was usually too narrow."}, "notes": ["The change that spin–orbit coupling makes to the gap is from HSE06 made self-consistent with it.", "If this is a halide perovskite, its gap with the coupling is far too narrow: in our tests by 0.5 eV with germanium, and in static cubic cells by 1.1 to 2.1 with tin and 1.5 with lead.", "Coordinates of k are in the reciprocal axes of the conventional cell."], "caution": "The crystal's structure or ground state is in some doubt; see the notes after the results.", "values": {"band_gap_eV": 3.18, "gap_type": "direct", "valence_top_at": "zone-boundary point k = (0.5, 0, 0.5)", "conduction_bottom_at": "zone-boundary point k = (0.5, 0, 0.5)", "least_direct_gap_eV": 3.18, "band_gap_with_spin_orbit_eV": 3.06, "gap_type_with_spin_orbit": "indirect, but nearly direct", "least_direct_gap_with_spin_orbit_eV": 3.07}, "structure": {"cell": {"a": 6.613, "b": 7.854, "c": 6.913, "alpha": 74.48, "beta": 70.36, "gamma": 71.61}, "sites": [["K", "1a", 0, 0, 0], ["Ag", "1a", 0.4326, 0.5016, 0.6067], ["Sn", "1a", 0.2368, 0.2973, 0.2546], ["Sn", "1a", 0.7521, 0.7703, 0.6563], ["Br", "1a", 0.01, 0.4252, 0.7564], ["Br", "1a", 0.1422, 0.8851, 0.5045], ["Br", "1a", 0.3685, 0.599, 0.9887], ["Br", "1a", 0.6092, 0.2123, 0.3832], ["Br", "1a", 0.4803, 0.1009, 0.951], ["Br", "1a", 0.7552, 0.6712, 0.3072]], "relaxed_in": "r²SCAN+rVV10", "starting_structure": "a calculated one from the Alexandria database"}, "ground_state": {"method": "r²SCAN+rVV10", "program": "dft", "energy_above_hull_meV_per_atom": 52, "band_gap_eV": 2.76, "band_gap_with_spin_orbit_eV": 2.63, "magnetic_order": "none"}, "notes_on_the_results": {"notes": ["The remaining notes are on the crystal's structure and ground state.", "The crystal's relaxation moved far from the starting structure."]}, "run_times": {"this_property": ["HSE06 single point with band energies, 2 runs (10 atoms): 15 s (36 k-points, bands at 6 k-points) and 17 s (12 k-points, bands at 3 k-points) on 16 vCPUs.", "HSE06+SOC single point with band energies (10 atoms, 12 k-points, bands at 3 k-points): 2.4 min on 16 vCPUs (Intel Xeon).", "Together these used 46 vCPU-minutes."]}}